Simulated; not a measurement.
{"formula": "CaAl2", "space_group": "Fd-3m", "property": "surface energy and work function", "of": {"face": "(1 0 0)", "termination": "half a plane of Al, with Ca at 1.00 Å beneath it as cut"}, "method": {"name": "r²SCAN on a slab", "program": "dft", "known_error": "In our r²SCAN tests, work functions were 0.2 eV too low on average and up to 0.7 (37 faces of 16 crystals), and five elements' mean surface energies within 21% of measurement; compounds' are untested."}, "notes": ["The surface stress is rough: in our test on one face of a metal, it went from 0.8 to 1.9 N/m with the mesh and the thickness.", "The cut leaves half of one plane on each side, and a face that ends in a whole plane can have very different values.", "The cut breaks 31.4 Ca–Al (3.31 Å), 12.6 Al–Al (2.82 Å) and 6.3 Ca–Ca (3.46 Å) bonds per nm², for the two new faces together.", "The slab is bare and stoichiometric. A learned potential (PET-OMat) chose its cut and starting positions, from which r²SCAN relaxed it. A reconstruction may have been missed, and no other thickness was tried."], "caution": "The crystal's structure or ground state is in some doubt; see the notes after the results.", "values": {"surface_energy_J_per_m2": 1.04, "work_function_eV": 3.29, "tensile_surface_stress_averaged_over_directions_N_per_m": 1.1, "outer_atoms_move_out_from_slab_middle_A": {"Al": -0.18}}, "structure": {"origin_choice": 2, "cell": {"a": 7.983}, "sites": [["Ca", "8a", 0.125, 0.125, 0.125], ["Al", "16d", 0.5, 0.5, 0.5]], "relaxed_in": "r²SCAN", "starting_structure": "a measured one from the Crystallography Open Database", "slab": {"atoms": 48, "thickness_A": 16.0, "surface_cell": {"a": 5.64, "b": 11.29, "gamma": 90.0}}}, "ground_state": {"method": "r²SCAN", "program": "dft", "energy_above_hull_meV_per_atom": 0, "magnetic_order": "none"}, "notes_on_the_results": {"notes": ["Another cut of this face gives 1.09 J/m², as the mean of its two sides.", "The remaining notes are on the crystal's structure and ground state.", "Learned potentials relaxed some other structures of this formula and put them higher, and DFT didn't calculate them, so one may still be lower."]}, "run_times": {"this_property": ["The learned potential PET-OMat, first guess at the structure, which DFT may not use (6 atoms): 14 s on 4 vCPUs (Intel Xeon).", "The learned potential PET-OMat, screening and relaxations of candidate slabs, 4 runs (at most 112 atoms): from 33 s (1 face) to 76 s (7 faces) on 16 vCPUs, summing to 3.2 min.", "r²SCAN relaxation in a fixed cell, 7 runs (cell with vacuum): from 10 s (18 atoms, 49 k-points, 4 steps) to 53 s (36 atoms, 28 k-points, 5 steps) on 16 vCPUs (AMD EPYC), summing to 3.5 min.", "r²SCAN single point, 9 runs: from 9 s (18 atoms, 100 k-points, cell with vacuum) to 47 s (36 atoms, 60 k-points, cell with vacuum) on 16 vCPUs (AMD EPYC), summing to 4.5 min.", "r²SCAN single point, 3 runs (6 atoms): from 28 s (1,500 k-points) to 47 s (1,610 k-points) on 4 vCPUs (AMD EPYC), summing to 1.7 min.", "Together these used 3.1 vCPU-hours.", "These runs were for 7 cuts of its faces together."]}}